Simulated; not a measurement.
{"film": "amorphous SnO₂", "guest": "Nb", "charge": "+5", "method": "Plane-wave PAW DFT in our DFT code, at Γ, in fixed periodic cells with one added atom of the guest. Many starts were proposed by a learned potential, and r²SCAN found every structure here, with a cutoff of 330 eV, coarse grids and a held total spin. Energies are single points at those structures, with a free spin and the program's search for lower electronic states, in r²SCAN, r²SCAN+rVV10 and PBEsol at 570 eV, and in HSE06 and DD-PBE0 at 510 eV. (The cutoffs are smooth, and the program's warnings quote their upper ends, 10% higher.) Another method may prefer another site, spin or path than r²SCAN's. DD-PBE0 is PBE0 with 1/ε∞ of exact exchange, here 0.23. A full shell with a wide gap was tested for a magnetic state only in r²SCAN. There is no spin–orbit coupling, and no thermal or zero-point term. A cell's highest filled and lowest empty Kohn–Sham levels are given where they lie at the guest, shifted for its images, which can put them outside the gap.", "cells": "The film is modelled by 6 periodic cells, with no surface, which were chosen from 8 for a low energy and a wide gap. First the learned potential PET-MAD-S 1.6 quenched them from the melt at a median rate of about 60 K/ps, with springs to keep hot anions from pairing. r²SCAN, in an earlier build of our DFT code, then aged each by keeping whichever of over 100 local disturbances lowered it, and r²SCAN+rVV10 relaxed it to zero stress. This record uses 2 of them.", "check_against_measurements": "This film and charge haven't been checked. In the method's main check, which it missed, singly charged ions' barriers in SiO₂ and As₂Se₃ were about a quarter too low. Six looser comparisons were from 56% too low to 31% too high, and four disputed or doubtful measurements were missed by factors of 2 to 9.", "known_errors": "Cells' barriers scatter by a median 21% of their mean. A missed chain leaves a barrier too high, and a missed site too low. Searched twice as hard from another seed, 11 barriers under 2.8 eV moved by a mean of 7% (37% at worst). Higher ones are usually too high: 11 moved by a mean of 12% (39% at worst), mostly downwards. The RPA, at r²SCAN's structures, differed from 113 full shells' barriers by a mean of 4%, and VASP's r²SCAN from 14 barriers by 1%. In cells four times as large, 9 barriers at charge +1 moved by a mean of 1.4%, and 3 other saddles weren't found again. Real films have rarer and deeper traps, and other defects, than a few small cells do.", "film_alone": {"atoms_in_a_cell": {"O": 70, "Sn": 35}, "density_g_per_cm3": 6.86, "r²SCAN_permittivity_at_Γ_as_a_median_of_three_cells": {"static": 14.66, "optical": 4.26}, "gap_at_Γ_eV": {"r²SCAN": 1.22, "r²SCAN+rVV10": 1.19, "PBEsol": 0.62, "HSE06": 2.26, "DD-PBE0": 2.8}}, "definitions": "A cell's barrier is the highest top on the lowest chain of hops found that takes the guest from its lowest site to a site at least 10 Å away, and counts from the lowest site. The search, in r²SCAN, pulled the guest from the low sites in many directions, ran elastic bands between some of them, converged the saddles that mattered, and relaxed to both sides of each. The other methods were run only at the first site and r²SCAN's one or two highest tops, so they can miss their own highest. It's that atom's own barrier, with no field and no other defect. The charge is the whole cell's, and the barrier has no correction for its images. The film's strain energy is that of its atoms as they stand, with the guest taken away, over the untouched film. Its lasting change compares the last site with the first, each emptied and relaxed. Two of the film's atoms count as bonded up to 0.33 Å over their covalent radii's sum, unless both are Si, Ge, B or P and they share two or more N, O or C neighbours. A bond is listed as broken or made only if their distance also changes by over 0.5 Å, and a metal's contacts with metals, Si or Ge aren't listed.", "this_charge's_mean_energy_over_the_stablest_at_mid-gap_eV": {"r²SCAN": 0.0, "HSE06": 0.0}, "mean_barrier_eV": {"r²SCAN": 6.74, "r²SCAN+rVV10": 6.71, "PBEsol": 6.14, "HSE06": 6.86, "DD-PBE0": 6.84}, "methods_spread_percent_of_r²SCAN's": 11, "methods_agree_on_the_cells'_order": true, "rates": {"about": "log₁₀ of the rate a second of such a move, from each method's mean barrier, with an assumed prefactor of 10¹³ a second, no field, and the film and the charge unchanged. An error of 0.2 eV is 1.5 powers of ten at 400 °C.", "100 °C": {"r²SCAN": -78.0, "r²SCAN+rVV10": -77.6, "PBEsol": -69.9, "HSE06": -79.7, "DD-PBE0": -79.4, "r²SCAN's_slowest_and_fastest_cells": [-89.2, -66.9]}, "400 °C": {"r²SCAN": -37.5, "r²SCAN+rVV10": -37.2, "PBEsol": -33.0, "HSE06": -38.4, "DD-PBE0": -38.2, "r²SCAN's_slowest_and_fastest_cells": [-43.6, -31.3]}}, "by_cell": {"cell 1": {"search": "4 paths that a learned potential proposed, 254 pulls and 8 bands met 247 sites and 40 converged saddles, in 18,467 force calls, of which the last 2,993 gained little or nothing.", "barrier_eV": {"r²SCAN": 5.92, "r²SCAN+rVV10": 5.85, "PBEsol": 5.16, "HSE06": 6.4, "DD-PBE0": 6.3}, "r²SCAN": {"lowest_site": {"film's_bonds_changed": {"broken": {"Sn–O": 55}, "made": {"Sn–O": 55}}, "neighbours_Å": "O 1.85, O 1.90, O 2.05, O 2.08, O 2.09, O 2.19, O 2.74", "guest's_Bader_charge_e": 2.9, "cell's_moment_μB": 0, "film's_strain_energy_eV": 7.45, "atoms_within_3.6_Å_of_the_guest_xyz": "O 1.64 -0.66 0.56; O -0.19 0.74 1.74; O -1.93 -0.62 0.29; O 1.05 1.72 -0.50; O 0.39 -0.91 -1.84; O -1.28 1.36 -1.15; O -0.29 -2.62 0.75; Sn -3.11 0.91 -0.38; Sn 1.76 -2.46 1.41; Sn 2.80 1.84 0.51; Sn -0.38 3.21 -1.12; Sn 0.16 2.59 2.42; O -0.88 3.33 0.86; Sn -2.40 -2.41 1.03"}, "highest_top": {"distance_from_the_lowest_site_Å": 7.8, "film's_bonds_changed_since_then": {"broken": {"Sn–O": 30}, "made": {"Sn–O": 30}}, "neighbours_Å": "O 1.80, O 1.95, O 1.98, O 1.99, O 2.02, O 2.35", "guest's_Bader_charge_e": 2.88, "cell's_moment_μB": 0, "film's_strain_energy_eV": 12.14, "atoms_within_3.6_Å_of_the_guest_xyz": "O 0.84 -0.22 -1.58; O 0.56 -1.10 1.51; O -0.98 -1.64 -0.51; O 1.15 1.53 0.55; O -1.00 1.41 -1.05; O -1.71 0.62 1.49; Sn -0.82 -2.76 1.18; Sn -0.31 3.09 -0.24; Sn 0.24 1.24 -2.86; O 2.61 -1.85 -0.60; Sn 1.19 2.04 2.43; Sn -1.00 -1.81 -2.74"}, "hops": [{"top_eV": 5.84, "top_is": "the highest point of a pull or a band, as no saddle converged", "neighbours_at_the_top_Å": "O 1.93, O 1.98, O 1.99, O 2.02, O 2.03, O 2.09", "next_site_eV": 1.27, "neighbours_there_Å": "O 1.92, O 1.94, O 1.99, O 2.03, O 2.13, O 2.19, O 2.46", "guest_moves_Å": 0.1, "film's_largest_move_Å": 4.6, "lesser_sites_passed": 2}, {"top_eV": 3.6, "neighbours_at_the_top_Å": "O 1.71, O 1.90, O 1.97, O 2.15, O 2.42, O 2.43", "next_site_eV": 1.88, "neighbours_there_Å": "O 1.86, O 1.97, O 1.97, O 2.12, O 2.15, O 2.25, O 2.77, O 2.90", "guest_moves_Å": 4.6, "film's_largest_move_Å": 6.6, "lesser_sites_passed": 9}, {"top_eV": 5.45, "top_is": "the highest point of a pull or a band, as no saddle converged", "neighbours_at_the_top_Å": "O 1.82, O 1.82, O 1.83, O 1.97, O 2.68, O 2.73", "next_site_eV": 1.73, "neighbours_there_Å": "O 1.89, O 1.91, O 1.98, O 2.09, O 2.19, O 2.33, O 2.60", "guest_moves_Å": 0.2, "film's_largest_move_Å": 0.7, "lesser_sites_passed": 1}, {"top_eV": 5.57, "neighbours_at_the_top_Å": "O 1.75, O 1.84, O 1.93, O 2.05, O 2.61, O 2.67", "next_site_eV": 3.18, "neighbours_there_Å": "O 1.72, O 1.90, O 2.03, O 2.11, O 2.15", "guest_moves_Å": 2.1, "film's_largest_move_Å": 2.8, "lesser_sites_passed": 3}, {"top_eV": 5.92, "neighbours_at_the_top_Å": "O 1.80, O 1.95, O 1.98, O 1.99, O 2.02, O 2.35", "next_site_eV": 2.57, "neighbours_there_Å": "O 1.80, O 1.92, O 1.97, O 2.03, O 2.06, O 2.42", "guest_moves_Å": 4.2, "film's_largest_move_Å": 3.3, "lesser_sites_passed": 6}, {"top_eV": 4.8, "neighbours_at_the_top_Å": "O 1.84, O 1.90, O 1.94, O 2.02, O 2.34, O 2.68", "next_site_eV": 4.76, "neighbours_there_Å": "O 1.85, O 1.93, O 1.95, O 2.00, O 2.10, O 2.56", "guest_moves_Å": 1.4, "film's_largest_move_Å": 1.0, "lesser_sites_passed": 1}], "film's_bonds_changed_at_the_end": {"broken": {"Sn–O": 38}, "made": {"Sn–O": 38}}, "lasting_change_in_the_film_eV": 4.48}}, "cell 2": {"search": "448 pulls and 20 bands met 365 sites and 29 converged saddles, in 27,934 force calls, of which the last 5,473 gained little or nothing. It had gone on from a lower site that was found after it first ended.", "barrier_eV": {"r²SCAN": 7.57, "r²SCAN+rVV10": 7.57, "PBEsol": 7.12, "HSE06": 7.33, "DD-PBE0": 7.37}, "r²SCAN": {"lowest_site": {"film's_bonds_changed": {"broken": {"Sn–O": 32}, "made": {"Sn–O": 32}}, "neighbours_Å": "O 1.84, O 1.84, O 2.02, O 2.03, O 2.05, O 2.54", "guest's_Bader_charge_e": 2.85, "cell's_moment_μB": 0, "film's_strain_energy_eV": 6.75, "atoms_within_3.6_Å_of_the_guest_xyz": "O -0.76 1.58 0.56; O -0.57 0.18 -1.74; O -1.38 -0.77 1.27; O 1.79 0.44 0.85; O 0.42 -2.00 0.15; O 1.89 -0.64 -1.58; O -3.10 0.42 -0.62; O 0.44 1.36 2.90; Sn -0.99 -2.87 1.36; O 0.88 -1.72 2.82; Sn 1.77 -2.67 -1.23; Sn 3.42 -0.01 -0.37; Sn -2.64 2.21 0.29; Sn 1.92 -0.08 2.93; Sn -2.37 0.67 -2.55; O -2.31 -2.67 -0.35"}, "highest_top": {"distance_from_the_lowest_site_Å": 6.3, "film's_bonds_changed_since_then": {"broken": {"Sn–O": 27}, "made": {"Sn–O": 26}}, "neighbours_Å": "O 1.88, O 1.90, O 1.93, O 2.13, O 2.27, O 2.40", "guest's_Bader_charge_e": 2.83, "cell's_moment_μB": 0, "film's_strain_energy_eV": 10.71, "atoms_within_3.6_Å_of_the_guest_xyz": "O 0.03 -0.11 -1.87; O -1.57 1.06 -0.10; O 1.03 -1.02 1.28; O 2.02 0.16 -0.65; O -1.48 -1.63 -0.57; O -1.40 -0.75 1.79; O -0.63 2.19 1.83; Sn -2.87 -0.65 0.44; Sn 1.92 -1.05 -2.31; Sn -1.27 -1.58 -2.60; Sn 3.06 -1.18 0.92; Sn 0.10 -2.25 2.63; O 0.57 -2.52 -2.32; O -0.81 2.55 -2.30; Sn -2.61 1.82 -1.66"}, "hops": [{"top_eV": 6.03, "neighbours_at_the_top_Å": "O 1.82, O 1.85, O 1.86, O 1.97, O 2.58, O 2.90", "next_site_eV": 3.73, "neighbours_there_Å": "O 1.82, O 1.93, O 1.98, O 2.01, O 2.05, O 2.15", "guest_moves_Å": 3.5, "film's_largest_move_Å": 2.5, "lesser_sites_passed": 4}, {"top_eV": 6.64, "top_is": "the highest point of a pull or a band, as no saddle converged", "neighbours_at_the_top_Å": "O 1.92, O 1.97, O 2.00, O 2.07, O 2.10, O 2.32, O 2.60", "next_site_eV": 4.17, "neighbours_there_Å": "O 1.97, O 1.99, O 2.08, O 2.10, O 2.11, O 2.15, O 2.27", "guest_moves_Å": 3.1, "film's_largest_move_Å": 2.8, "lesser_sites_passed": 2}, {"top_eV": 7.57, "top_is": "the highest point of a pull or a band, as no saddle converged", "neighbours_at_the_top_Å": "O 1.88, O 1.90, O 1.93, O 2.13, O 2.27, O 2.40", "next_site_eV": 3.1, "neighbours_there_Å": "O 1.86, O 1.89, O 1.90, O 2.05, O 2.18, O 2.56", "guest_moves_Å": 1.5, "film's_largest_move_Å": 1.9}, {"top_eV": 6.37, "neighbours_at_the_top_Å": "O 1.92, O 1.96, O 2.02, O 2.02, O 2.04, O 2.37, O 2.46", "next_site_eV": 4.62, "neighbours_there_Å": "O 1.85, O 1.93, O 2.01, O 2.05, O 2.20, O 2.31, O 2.41", "guest_moves_Å": 1.7, "film's_largest_move_Å": 1.7, "lesser_sites_passed": 3}, {"top_eV": 6.34, "neighbours_at_the_top_Å": "O 1.88, O 1.96, O 1.97, O 2.06, O 2.09, O 2.16, O 2.47", "next_site_eV": 5.28, "neighbours_there_Å": "O 1.85, O 1.93, O 1.94, O 1.99, O 2.04, O 2.21", "guest_moves_Å": 2.2, "film's_largest_move_Å": 1.9, "lesser_sites_passed": 1}, {"top_eV": 7.08, "neighbours_at_the_top_Å": "O 1.88, O 1.92, O 1.95, O 2.05, O 2.12, O 2.36", "next_site_eV": 6.46, "neighbours_there_Å": "O 1.84, O 1.89, O 1.90, O 1.97, O 2.15, O 2.69", "guest_moves_Å": 1.8, "film's_largest_move_Å": 1.4, "lesser_sites_passed": 1}], "film's_bonds_changed_at_the_end": {"broken": {"Sn–O": 29}, "made": {"Sn–O": 26}}, "lasting_change_in_the_film_eV": 0.23}}}, "doubts": ["Some of these results are doubtful; see the notes after them."], "notes_on_the_results": {"doubts": ["In cell 1 the guest leaves the film damaged, so a lower way probably exists, which may be a collective one.", "The highest top in cell 2 is the highest point of a pull or a band, as no saddle converged, so it's rough, and more often too high than too low.", "In cell 2 the guest leaves the film damaged, so a lower way probably exists, which may be a collective one."]}, "run_times": ["further relaxations at one charge, in r²SCAN at the searches' cutoff, in our DFT code, 2 runs (106 atoms): 70 to 76 s each on one H100.", "a stretch of the search for hops, in r²SCAN at the searches' cutoff, in our DFT code, 6 runs (106 atoms): 338 to 1,531 s each on one H100.", "searches for saddles and their ends with a learned potential, and not DFT, 6 runs (106 atoms): 332 to 546 s each on one shared H100.", "saddles from proposed paths, in r²SCAN at the searches' cutoff, in our DFT code (106 atoms): 128 s on one H100.", "single points in r²SCAN, with the search for lower states, in our DFT code, 9 runs (105 to 106 atoms): 108 to 1,254 s each on 8 vCPUs (AMD EPYC 9755).", "single points in r²SCAN, then r²SCAN+rVV10, then PBEsol, with the search for lower states, in our DFT code, 5 runs (106 atoms): 178 to 470 s each on 8 vCPUs (AMD EPYC 9755).", "single points in HSE06, then DD-PBE0, with the search for lower states, in our DFT code, 5 runs (106 atoms): 28 to 40 s each on one H100.", "relaxations of the film with the guest taken out, in r²SCAN at the searches' cutoff, in our DFT code, 3 runs (105 atoms): 210 to 860 s each on 4 vCPUs (AMD EPYC 9755).", "bands that could complete a lower chain, in r²SCAN at the searches' cutoff, in our DFT code (106 atoms): 48 s on one H100."]}